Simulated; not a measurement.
{"formula": "ZrVSi", "space_group": "P4/nmm", "property": "plasma frequency and Fermi velocity", "method": {"name": "r²SCAN", "program": "The DFT code and BoltzTraP2 26.3.1", "known_error": "In our tests on 28 metals, its plasma frequencies missed the measured ones by 13% in the median and were mostly too high, most of all in the magnets Fe and FeSn, at 1.7 and 2.6 times the measured."}, "notes": ["BoltzTraP2 interpolated the bands from 275 irreducible k-points. The sums over the Fermi surface are at 300 K, without spin–orbit coupling. The plasma frequency is Drude's, unscreened. All electrons are taken to have one mean free path λ, which isn't calculated. Correlations that make electrons heavier are left out.", "These are the figures of the magnetic order that is given, and can change much with that order."], "caution": "The crystal's structure or ground state is in some doubt; see the notes after the results.", "structure": {"origin_choice": 2, "cell": {"a": 3.678, "c": 7.233}, "sites": [["Zr", "2c", 0.25, 0.25, 0.3591], ["V", "2a", 0.75, 0.25, 0], ["Si", "2c", 0.25, 0.25, 0.756]], "relaxed_in": "r²SCAN", "starting_structure": "a measured one from the Crystallography Open Database"}, "values": {"plasma_frequency_eV": 3.35, "rms_fermi_velocity_1e5_m_per_s": 4.01, "resistivity_times_mean_free_path_1e-16_ohm_m2": 18.7, "lowest_plasma_frequency_eV": 2.3, "highest_plasma_frequency_eV": 3.77, "resistivity_times_mean_free_path_along_best_axis_1e-16_ohm_m2": 15.0, "resistivity_times_mean_free_path_along_worst_axis_1e-16_ohm_m2": 37.8}, "ground_state": {"method": "r²SCAN", "program": "dft", "energy_above_hull_meV_per_atom": 0, "magnetic_order": "antiferromagnetic", "kind_of_order_is_decided_in_this_method": false}, "notes_on_the_results": {"notes": ["The plasma frequency is 3.77 eV in the ab plane and 2.30 along c, with a root mean square of 3.35.", "The resistivity times λ is 15.0 × 10⁻¹⁶ Ω m² in the ab plane and 37.8 along c, with a harmonic mean of 18.7.", "The remaining notes are on the crystal's structure and ground state.", "The magnetic order is undecided, since the lowest states are too close to rank with confidence. Only some starts reach its moments, and DFT often gives such a metal moments that the real one lacks, so this one's may not be real."]}, "run_times": {"this_property": ["r²SCAN single point with band energies, 5 runs (12 atoms, 484 k-points, spin-polarised): from 21 s (bands at 275 k-points) to 70 s (bands at 320 k-points) on 16 vCPUs, summing to 3.2 min.", "BoltzTraP2, band interpolation and Boltzmann transport, 3 runs (12 atoms, 20 bands): from 2 s (56 irreducible k-points) to 4 s (275 irreducible k-points) on 4 vCPUs (AMD EPYC), summing to 8 s.", "Together these used 52 vCPU-minutes."]}}